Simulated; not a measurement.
{"formula": "La4Al2O9", "space_group": "P2_1/c", "property": "point defect", "of": {"defect": "Zr on La's site", "site": ["La", "4e", 0.4721, 0.5811, 0.188]}, "method": {"name": "HSE06 supercell at one k-point, with the atoms held where r²SCAN left them after a search in PBEsol, and corrected for its size", "program": "VASP 6.6.1, with our DFT code for the band gap and the permittivities, and pydefect 0.10.1 for the correction"}, "notes": ["Each charge's spin was chosen at a k-point that splits degenerate levels, and in PBEsol unless another came close there, so a higher one may be the true one. Only the nearest neighbours are listed, so longer bonds may be left out.", "The remaining notes are on the crystal's structure and ground state.", "The gap in r²SCAN is typically 20 to 30% too narrow, by our tests."], "caution": "Some of these results are doubtful; see the notes after them.", "values": {"host_band_gap_eV": 5.71, "stable_charges": [1, 0, -1], "transition_levels": [{"charges": "+1/0", "above_valence_band_eV": 5.12, "below_conduction_band_eV": 0.59}, {"charges": "0/-1", "above_valence_band_eV": 5.44, "below_conduction_band_eV": 0.28}]}, "structure": {"cell": {"a": 7.946, "b": 11.087, "c": 11.449, "beta": 109.82}, "sites": [["La", "4e", 0.0246, 0.0943, 0.2922], ["La", "4e", 0.1667, 0.6256, 0.5737], ["La", "4e", 0.3369, 0.1262, 0.9173], ["La", "4e", 0.4721, 0.5811, 0.188], ["Al", "4e", 0.1503, 0.1937, 0.6229], ["Al", "4e", 0.2721, 0.6957, 0.8689], ["O", "4e", 0.0633, 0.7392, 0.8778], ["O", "4e", 0.0703, 0.0079, 0.8981], ["O", "4e", 0.1374, 0.2284, 0.4708], ["O", "4e", 0.2029, 0.0445, 0.6748], ["O", "4e", 0.2694, 0.7172, 0.2388], ["O", "4e", 0.281, 0.2156, 0.2471], ["O", "4e", 0.279, 0.5443, 0.8268], ["O", "4e", 0.4146, 0.7336, 0.0172], ["O", "4e", 0.4252, 0, 0.1064]], "relaxed_in": "r²SCAN", "starting_structure": "a calculated one from the Materials Project"}, "ground_state": {"method": "r²SCAN", "program": "our DFT code", "energy_above_hull_meV_per_atom": 12, "magnetic_order": "none"}, "notes_on_the_results": {"notes": ["Charges from +1 to −1 were calculated, in a supercell of 120 atoms whose images lie 11.5 Å apart. There, at one mean-value k-point, away from Γ, VASP relaxed 13 defect structures with PBEsol, and then, with r²SCAN, the best at each charge that the defect held. A relaxation stops, often at its first step in the second functional, once it is predicted to gain under 4 meV more in the first or 8 meV in the second, and that gain is counted. One that runs out of steps may have up to 50 meV left. The size correction (after Kumagai and Oba) uses a static permittivity of 13.2 to 17.8 by axis. Of three sites it is on the one that is lowest at a charge of +1, by 0.10 and 0.31 eV in PBEsol. Its other charges were started only there, and on another site its levels may differ. Of the four sites that La has, only three were calculated.", "VASP then ran HSE06 on three of the defect's structures and on the perfect cell, with the atoms held. Those are the states that were stable in r²SCAN or might become so, with any other spin that lay lowest in PBEsol but that neither of the two could hold, and the hybrid hasn't tested any other charge. The valence-band top is the perfect cell's highest level, moved by r²SCAN's step from its k-point to the true top, and the gap of 5.7 eV is HSE06's by our DFT code.", "As the Fermi level rises through the gap, the defect's charge goes from +1 to 0, then −1. (+1/0) lies 5.12 eV above the valence-band top and 0.59 eV below the conduction-band bottom. (0/−1) lies 5.44 eV above the valence-band top and 0.28 eV below the conduction-band bottom.", "Counting from the valence-band top, the study from r²SCAN's energies, in the same gap, has (+1/0) at 5.11 eV; (0/−1) at 5.45 eV.", "At a charge of +1, it has 6 O at 2.06 to 2.29 Å, where La had 6 O at 2.37 to 2.51 Å. At a charge of 0, with one unpaired electron and 90% of the atoms' spin on one Zr, it has 6 O at 2.11 to 2.53 Å, where La had 6 O at 2.37 to 2.51 Å. At a charge of −1, it has 4 O at 2.04 to 2.37 Å, where La had 6 O at 2.37 to 2.51 Å (of which 2 O are now 2.85 to 2.90 Å away), and lies 0.7 Å off the site.", "Where Zr has a partly filled d or f shell, its levels are less sure, since its structures and spins come from semilocal functionals, and a hybrid too can misplace such a shell. Much of the conduction-band bottom lies on La, whose 4f levels r²SCAN misplaces, so the defect's levels are less sure than usual. Not every starting structure settled in the search for a distortion that traps an electron at a charge of +1, so a lower state at a charge of 0 may have been missed.", "HSE06 often makes so wide a gap too narrow, by a few tenths of an eV or, in the widest, by over 2 eV, so levels may lie further from one edge or both than is given, and one just inside the true gap may be missed."], "on_the_method": {"known_error": "Twenty donors' levels were 0.13 eV from measured ones on average, but the eight deeper than 0.1 eV were 0.3 off and the worst 1.2."}}, "run_times": {"this_property": ["Our DFT code, r²SCAN single point (60 atoms, 12 k-points): 15 s on 16 vCPUs (AMD EPYC).", "Our DFT code, HSE06 single point with band energies (60 atoms, 6 k-points, bands at 1 k-point): 7.9 min on 32 vCPUs (AMD EPYC).", "Our DFT code, r²SCAN single point with band energies (60 atoms, 24 k-points, bands at 4 k-points): 22 s on 16 vCPUs (AMD EPYC).", "Our DFT code, r²SCAN DFPT Γ-point phonons, permittivity and Born charges with their ground state (60 atoms, 12 k-points, further k-points of its own for the field's response): 6.8 min on 16 vCPUs (AMD EPYC).", "pydefect, finite-size charge corrections, 22 runs: 2 to 8 s each on 4 vCPUs, summing to 62 s.", "Its runs, timed or not, include those on the perfect crystal, and the semilocal search for the defect's structures."]}}